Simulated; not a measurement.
{"material": "Cmcm ScGe₂(010) on Pm-3m RuAl(100)", "family": "joints between two conductors", "design": {"substrate": "RuAl", "film": "ScGe2", "fit": 1}, "method": "One abrupt interface between two stoichiometric slabs in vacuum, at 0 K, with the film strained to the substrate. Indices are on the axes of each space group's standard setting. Each crystal was relaxed beforehand in r²SCAN+rVV10 in VASP. The learned potential PET-MAD ranked its faces and endings, and with D3 chose the arrangement, and but for magnetic metals and some other magnets set the film's thinning and inner displacements and each slab's far face, which DFT holds as they are. r²SCAN+rVV10 in our DFT code (PAW, 480 eV, dipole correction) relaxed up to 6 Å on each side of the interface, and the same atoms of each slab alone, for up to three pairs of endings. The values are those of the pair with the highest work of separation less the cost of its two cuts, which is the potential's less what the bare slabs gain in DFT.", "check_against_measurements": {"summary": "The works were compared with published values for 30 pairs. The 6 pairs of solid elements, whose values rest on estimated surface energies, were 0.27 J/m² off (root mean square), but the 24 of a metal on a carbide, nitride or boride, mostly measured as liquid drops and then raised by 28% (the median by which the solid metals' calculated surface energies exceed their liquids' measured surface tensions), were 1.3 J/m² too high on average, and their differences hardly beat predicting none (1.15 against 1.26 J/m²). The work functions of 41 faces, nearly all of elements, were 0.31 eV off, and 0.11 eV too low on average. Works between other compounds, and the distance, are unchecked. About a fifth of the library was added after this comparison: most of its magnets, ordered alloys and semimetals, every crystal of over 24 atoms, and those with Pr, Nd or a noble gas.", "properties": {"work of separation": {"bar": "missed, with an error in a change of 1.18 J/m², against a bar of 0.45 and 1.44 for predicting no change", "least_change_taken_as_resolved": "1.45 J/m²"}, "contact potential": {"bar": "missed, with an error in a change of 0.41 eV, against a bar of 0.30 and 0.82 for predicting no change", "least_change_taken_as_resolved": "0.45 eV"}}}, "warnings": ["Nothing tests how far the two crystals would react in time, or whether this interface could be grown. Other faces, endings or oxygen contents can give very different values."], "substrate": {"formula": "RuAl", "space_group": "Pm-3m", "lattice_lengths_A": [2.979, 2.979, 2.979], "face": "(100)", "cells_in_the_ending": 1, "outer_planes_before_relaxing": "Ru, Al at 1.5 Å, Ru at 3.0 Å", "on_the_relaxed_bare_face": "each element's outermost atom lies at a depth of 0.0 Å for Ru and 1.5 Å for Al", "bare_work_function_eV": 4.56}, "film": {"formula": "ScGe2", "space_group": "Cmcm", "lattice_lengths_A": [3.868, 14.955, 3.777], "face": "(010)", "cells_in_the_ending": 1, "outer_planes_before_relaxing": "Ge₂, Sc at 2.2 Å, Ge at 2.9 Å", "on_the_relaxed_bare_face": "each element's outermost atom lies at a depth of 0.0 Å for Ge and 2.2 Å for Sc", "note": "The lattice lengths are the unstrained crystal's, and the bare levels the strained film's.", "bare_work_function_eV": 5.11}, "fit": "5 cells of ScGe₂(010) on 8 of RuAl(100), with [201] along [011], in 71.0 Å² and 124 atoms; the film is strained by −0.3% and −2.6% in the plane and +1.5% along its normal", "values": {"work_of_separation_J_per_m2": 5.09, "shortest_distance_across_A": 2.36, "contact_potential_eV": 0.55}, "standard_errors": {}, "definitions": {"work_of_separation_J_per_m2": "The energy to part the interface into two relaxed slabs, with the film still strained.", "shortest_distance_across_A": "The shortest distance between an atom of the substrate and one of the film.", "contact_potential_eV": "The film's work function less the substrate's, on the bare faces that join."}, "search": ["the learned potential PET-MAD, with D3's dispersion, relaxed 32 placings of 4 pairs of endings, and has a work of separation of 4.99 J/m² for this one", "RuAl ends, before relaxing and in one cell of its face, in Ru, Al at 1.5 Å, Ru at 3.0 Å", "ScGe₂ ends, before relaxing and in one cell of its face, in Ge₂, Sc at 2.2 Å, Ge at 2.9 Å"], "other_endings": ["in the same DFT with ScGe₂ ending in Sc, Ge at 0.7 Å, Ge at 2.4 Å, which ranks 0.99 J/m² behind: contact potential −1.82 eV and work of separation 4.10 J/m², with a bare work function of 2.74 eV for ScGe₂ and Sc–Ru nearest across (its joined cell's furthest atom, of Ge, moved 1.31 Å; less sure, for a rearranged joined cell)"], "bonding": "shortest distance across 2.36 Å (Ge–Ru, the film's atom first); contacts within 1.17 times their covalent radii and 0.7 Å of both atoms' shortest: Ge–Ru 33.8 per nm² at 2.36–2.60 Å", "structure": {"cell_A": [[5.957, 5.957, 0.0], [-5.957, 5.957, 0.0], [0.0, 0.0, 38.4]], "symbols": "Al Ru Al Ru Al Ru Al Ru Al Ru Al Ru Al Ru Al Ru Al Ru Al Ru Al Ru Al Ru Al Ru Al Ru Al Ru Al Ru Al Ru Al Ru Al Ru Al Ru Al Ru Al Ru Al Ru Al Ru Al Ru Al Ru Al Ru Al Ru Al Ru Al Ru Al Ru Al Ru Sc Ge Ge Sc Ge Ge Sc Ge Ge Sc Ge Ge Sc Ge Ge Sc Ge Ge Sc Ge Ge Sc Ge Ge Sc Ge Ge Sc Ge Ge Sc Ge Ge Sc Ge Ge Sc Ge Ge Sc Ge Ge Sc Ge Ge Sc Ge Ge Sc Ge Ge Sc Ge Ge Sc Ge Ge Sc Ge Ge", "substrate_atoms": 64, "positions_from_the_learned_potential_A": [[-1.49, 4.47, 6.82], [2.98, 8.93, 8.09], [-1.49, 4.47, 9.65], [2.98, 8.94, 11.1], [-1.49, 4.47, 12.58], [2.98, 8.93, 14.06], [-1.49, 4.47, 15.49], [-2.93, 2.96, 17.0], [-1.49, 7.45, 6.82], [-2.98, 5.96, 8.09], [-1.49, 7.45, 9.65], [-2.98, 5.96, 11.1], [-1.49, 7.44, 12.58], [-2.99, 5.95, 14.06], [-1.52, 7.44, 15.52], [-3.03, 5.89, 17.06], [1.49, 1.49, 6.82], [0.0, 11.91, 8.09], [-4.47, 7.45, 9.65], [0.0, 11.91, 11.1], [-4.47, 7.45, 12.58], [0.0, 0.0, 14.06], [1.49, 1.49, 15.55], [5.9, 6.0, 17.06], [1.49, 4.47, 6.82], [0.0, 2.98, 8.09], [1.49, 4.47, 9.65], [0.0, 2.98, 11.1], [1.49, 4.47, 12.58], [0.01, 2.98, 14.06], [1.5, 4.46, 15.53], [0.05, 3.05, 17.05], [1.49, 7.45, 6.82], [0.0, 5.96, 8.09], [1.49, 7.45, 9.65], [0.0, 5.96, 11.1], [1.49, 7.45, 12.58], [-0.0, 5.96, 14.06], [1.49, 7.45, 15.52], [-0.05, 5.97, 17.0], [-4.47, 4.47, 6.82], [0.0, 8.93, 8.09], [-4.47, 4.47, 9.65], [0.0, 8.94, 11.1], [1.49, 10.42, 12.58], [-0.0, 8.93, 14.06], [1.48, 10.43, 15.53], [0.0, 8.97, 17.0], [4.47, 4.47, 6.82], [-2.98, 8.93, 8.09], [-1.49, 10.42, 9.65], [-2.98, 8.94, 11.1], [-1.49, 10.43, 12.58], [-2.98, 8.93, 14.06], [4.47, 4.47, 15.49], [-2.93, 8.89, 17.06], [-1.49, 1.49, 6.82], [2.98, 5.96, 8.09], [-1.49, 1.49, 9.65], [2.98, 5.96, 11.1], [-1.49, 1.49, 12.58], [2.98, 5.96, 14.06], [-1.46, 1.49, 15.53], [2.97, 5.92, 17.01], [-3.27, 5.07, 31.58], [-2.08, 2.69, 31.29], [2.09, 9.24, 29.48], [3.28, 6.85, 28.73], [-2.08, 2.68, 26.56], [1.5, 7.45, 26.51], [2.09, 9.24, 24.32], [-1.48, 4.47, 23.58], [1.5, 7.45, 21.91], [-2.06, 2.71, 21.15], [3.22, 7.3, 18.93], [1.65, 9.32, 18.86], [1.49, 7.45, 31.58], [2.68, 5.07, 31.29], [0.9, 5.66, 29.48], [2.09, 3.28, 28.73], [2.69, 5.07, 26.56], [0.31, 3.88, 26.51], [0.9, 5.67, 24.32], [3.28, 6.86, 23.58], [0.3, 3.89, 21.91], [2.72, 5.06, 21.12], [1.66, 3.2, 19.04], [1.32, 5.6, 18.88], [0.3, 3.88, 31.58], [1.49, 1.49, 31.29], [-0.29, 2.09, 29.48], [-5.06, 5.66, 28.73], [-4.46, 7.45, 26.56], [5.07, 6.26, 26.51], [-0.29, 2.09, 24.32], [2.09, 3.28, 23.58], [5.06, 6.26, 21.91], [-4.46, 7.45, 21.29], [-4.64, 5.75, 19.05], [-0.32, 1.67, 19.01], [5.07, 6.26, 31.58], [0.3, 9.83, 31.29], [-1.49, 10.43, 29.48], [-0.3, 8.04, 28.73], [0.31, 9.83, 26.56], [-2.07, 8.64, 26.51], [-1.48, 10.43, 24.32], [-5.06, 5.66, 23.58], [-2.07, 8.64, 21.91], [0.27, 9.84, 21.13], [-0.25, 7.61, 18.93], [4.47, 4.47, 18.44], [-2.08, 8.64, 31.58], [-0.89, 6.26, 31.29], [-2.68, 6.85, 29.48], [-1.49, 4.47, 28.73], [-0.88, 6.26, 26.56], [-3.27, 5.07, 26.51], [-2.67, 6.86, 24.32], [-0.29, 8.05, 23.58], [-3.27, 5.06, 21.91], [-0.9, 6.23, 21.15], [-1.49, 4.47, 18.45], [-2.67, 7.27, 19.0]], "relaxed_positions_A": [[-1.49, 4.47, 6.82], [2.98, 8.93, 8.09], [-1.49, 4.47, 9.65], [2.98, 8.94, 11.1], [-1.49, 4.47, 12.58], [2.98, 8.93, 14.07], [-1.49, 4.47, 15.52], [-2.89, 2.96, 17.01], [-1.49, 7.45, 6.82], [-2.98, 5.96, 8.09], [-1.49, 7.45, 9.65], [-2.98, 5.96, 11.1], [-1.49, 7.44, 12.58], [-2.99, 5.96, 14.08], [-1.53, 7.44, 15.56], [-3.04, 5.86, 17.1], [1.49, 1.49, 6.82], [0.0, 11.91, 8.09], [-4.47, 7.45, 9.65], [0.0, 11.91, 11.1], [-4.47, 7.45, 12.57], [0.0, 0.01, 14.08], [1.49, 1.49, 15.59], [5.89, 6.0, 17.1], [1.49, 4.47, 6.82], [0.0, 2.98, 8.09], [1.49, 4.47, 9.65], [0.0, 2.98, 11.1], [1.49, 4.47, 12.58], [0.02, 2.98, 14.08], [1.5, 4.46, 15.56], [0.06, 3.08, 17.09], [1.49, 7.45, 6.82], [0.0, 5.96, 8.09], [1.49, 7.45, 9.65], [0.0, 5.96, 11.1], [1.49, 7.45, 12.56], [0.0, 5.96, 14.07], [1.49, 7.45, 15.56], [-0.08, 5.98, 17.02], [-4.47, 4.47, 6.82], [0.0, 8.93, 8.09], [-4.47, 4.47, 9.65], [0.0, 8.94, 11.1], [1.49, 10.42, 12.58], [-0.0, 8.93, 14.07], [1.48, 10.43, 15.55], [0.0, 9.0, 17.01], [4.47, 4.47, 6.82], [-2.98, 8.93, 8.09], [-1.49, 10.42, 9.65], [-2.98, 8.94, 11.1], [-1.49, 10.42, 12.58], [-2.98, 8.93, 14.08], [4.47, 4.47, 15.52], [-2.9, 8.89, 17.1], [-1.49, 1.49, 6.82], [2.98, 5.96, 8.09], [-1.49, 1.49, 9.65], [2.98, 5.96, 11.1], [-1.49, 1.49, 12.58], [2.98, 5.97, 14.07], [-1.45, 1.49, 15.56], [2.97, 5.9, 17.02], [-3.28, 5.07, 31.63], [-2.09, 2.68, 31.34], [2.08, 9.23, 29.53], [3.28, 6.85, 28.78], [-2.08, 2.68, 26.61], [1.5, 7.45, 26.57], [2.09, 9.24, 24.37], [-1.49, 4.47, 23.64], [1.49, 7.45, 21.96], [-2.06, 2.71, 21.16], [3.26, 7.23, 18.96], [1.7, 9.3, 18.9], [1.49, 7.45, 31.63], [2.68, 5.07, 31.34], [0.89, 5.66, 29.53], [2.08, 3.27, 28.78], [2.69, 5.06, 26.61], [0.31, 3.87, 26.57], [0.9, 5.66, 24.37], [3.28, 6.85, 23.64], [0.3, 3.88, 21.98], [2.71, 5.05, 21.15], [1.71, 3.22, 19.1], [1.27, 5.6, 18.91], [0.3, 3.88, 31.63], [1.49, 1.49, 31.34], [-0.3, 2.08, 29.53], [-5.06, 5.66, 28.78], [-4.46, 7.45, 26.61], [5.07, 6.26, 26.57], [-0.29, 2.09, 24.37], [2.09, 3.28, 23.64], [5.06, 6.26, 21.99], [-4.47, 7.45, 21.33], [-4.69, 5.72, 19.1], [-0.29, 1.71, 19.05], [5.06, 6.26, 31.63], [0.3, 9.83, 31.34], [-1.49, 10.42, 29.53], [-0.3, 8.04, 28.78], [0.3, 9.83, 26.61], [-2.08, 8.64, 26.57], [-1.49, 10.43, 24.37], [-5.06, 5.66, 23.64], [-2.08, 8.64, 21.99], [0.27, 9.85, 21.15], [-0.29, 7.67, 18.96], [4.47, 4.47, 18.55], [-2.09, 8.64, 31.63], [-0.9, 6.26, 31.34], [-2.68, 6.85, 29.53], [-1.49, 4.47, 28.78], [-0.89, 6.26, 26.61], [-3.27, 5.07, 26.57], [-2.68, 6.85, 24.37], [-0.3, 8.04, 23.64], [-3.27, 5.06, 21.98], [-0.91, 6.23, 21.16], [-1.49, 4.47, 18.55], [-2.68, 7.23, 19.05]], "largest_force_eV_per_A": 0.03}, "run_times": ["structure search with the learned potential PET-MAD and D3 (124 atoms): 137 s on 16 vCPUs (AMD EPYC).", "r²SCAN+rVV10 relaxation of a slab in our DFT code, 5 runs (60 to 124 atoms): 76 to 211 s each on 16 vCPUs (Intel Xeon).", "r²SCAN+rVV10 single point of a slab in our DFT code, 5 runs (60 to 124 atoms): 67 to 390 s each on 16 vCPUs (Intel Xeon)."]}